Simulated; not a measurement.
{"formula": "NaPbIn2Br6", "space_group": "R3", "property": "band gap", "method": {"name": "HSE06, without phonons or spin–orbit coupling", "program": "dft", "known_error": "We have no test on such magnets, and in our tests on 44 magnetic insulators of 3d metals HSE06 missed the measured gap by 0.7 eV on average."}, "notes": ["Whether the gap is direct is judged in the zone of the magnetic cell, which is twice as large as the crystal's primitive cell and folds its bands.", "Spin–orbit coupling, which is left out, may narrow or close this gap.", "In our tests on 186 insulators with lead, it took 0.3 eV off the gap in the median, and up to 1.4.", "HSE06 with spin–orbit coupling isn't set up here for magnets.", "The remaining notes are on the crystal's structure and ground state.", "A non-collinear magnetic order, of which none was calculated, may be lower.", "The ground state's two gaps alone don't show whether spin–orbit coupling has inverted the bands.", "r²SCAN+rVV10 can choose the wrong magnetic order, or give one to a crystal that really has none."], "caution": "The crystal's structure or ground state is in some doubt; see the notes after the results.", "values": {"band_gap_eV": 0.54, "gap_type": "indirect", "least_direct_gap_eV": 0.78, "band_gap_with_spin_orbit_eV": null, "sizes_of_the_largest_moments_within_atomic_spheres_μB": {"In": 0.31}}, "structure": {"cell": {"a": 7.504, "c": 20.864}, "sites": [["Na", "3a", 0, 0, 0], ["Pb", "3a", 0, 0, 0.4911], ["In", "3a", 0, 0, 0.1914], ["In", "3a", 0, 0, 0.6807], ["Br", "9b", 0.0328, 0.3145, 0.5921], ["Br", "9b", 0.0153, 0.6763, 0.7519]], "relaxed_in": "r²SCAN+rVV10", "starting_structure": "a calculated one from the Alexandria database"}, "ground_state": {"method": "r²SCAN+rVV10", "program": "dft", "energy_above_hull_meV_per_atom": 106, "band_gap_eV": 0.14, "band_gap_with_spin_orbit_eV": 0.06, "magnetic_order": "antiferromagnetic"}, "notes_on_the_results": {"notes": ["The remaining notes are on the crystal's structure and ground state.", "In its magnetic order, a distortion strains the crystal by up to 0.6% and shifts atoms by up to 0.03 Å, which is averaged out in the structure that is given."]}, "run_times": {"this_property": ["HSE06 single point with band energies, 2 runs (20 atoms, 12 k-points, bands at 7 k-points, spin-polarised): 86 to 92 s each on 32 vCPUs (Intel Xeon)."]}}